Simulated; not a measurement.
{"formula": "C18H12N2O4", "space_group": "P-1", "property": "band gap under pressure", "method": {"name": "r²SCAN+rVV10, from cells of slightly less and more volume with the shape and atoms relaxed, at 0 K", "program": "dft", "known_error": "In our tests of r²SCAN on nine mostly stiff crystals without moments, the gap's dE/d ln V was on average 1.0 eV from the measured one and its dE/dP 7 meV per GPa, though a soft crystal's error per GPa can be many times that."}, "notes": ["Its molecules, chains or layers are only weakly bound to one another, so the modulus, and any slope per GPa, is rough.", "The remaining notes are on the crystal's structure and ground state.", "In a crystal of molecules, the gap in r²SCAN+rVV10 was typically 35 to 45% narrower than by G₀W₀ in our tests."], "structure": {"cell": {"a": 5.629, "b": 6.945, "c": 10.095, "alpha": 105.07, "beta": 105.59, "gamma": 94.86}, "sites": [["C", "2i", 0.0179, 0.2796, 0.0856], ["C", "2i", 0.0586, 0.3378, 0.2417], ["C", "2i", 0.081, 0.8314, 0.2111], ["C", "2i", 0.1549, 0.2692, 0.8784], ["C", "2i", 0.206, 0.324, 0.0267], ["C", "2i", 0.2187, 0.8212, 1.004], ["C", "2i", 0.2677, 0.878, 0.1521], ["C", "2i", 0.3119, 0.284, 0.5235], ["C", "2i", 0.3598, 0.4555, 0.47], ["H", "2i", 0.1177, 0.875, 0.3268], ["H", "2i", 0.2485, 0.5691, 0.505], ["H", "2i", 0.2983, 0.3043, 0.8312], ["H", "2i", 0.3604, 0.8547, 0.9552], ["H", "2i", 0.3892, 0.402, 0.0969], ["H", "2i", 0.4504, 0.9583, 0.2221], ["O", "2i", 0.1015, 0.6623, 0.6988], ["O", "2i", 0.3068, 0.3935, 0.3177], ["N", "2i", 0.2825, 0.1472, 0.5654]], "relaxed_in": "r²SCAN+rVV10", "starting_structure": "a measured one from the Crystallography Open Database"}, "values": {"gap_slope_with_pressure_meV_per_GPa": -328, "gap_slope_with_log_volume_eV": 3.22, "least_direct_gap_slope_with_log_volume_eV": 3.26, "hydrostatic_bulk_modulus_GPa": 9.8}, "ground_state": {"method": "r²SCAN+rVV10", "program": "dft", "energy_above_hull_meV_per_atom": 294, "band_gap_eV": 3.48, "magnetic_order": "none"}, "notes_on_the_results": {"notes": ["With 2% less and more volume (steps of 0.02 in ln V), and the shape and atoms relaxed, the pressure changes by +0.21 and −0.18 GPa, which is a bulk modulus of 9.8 GPa. Each 1% of volume changes a by 0.30%, b by 0.61% and c by 0.28%, and the angles too.", "The r²SCAN+rVV10 gap changes by −67 meV when squeezed and by +62 meV when stretched, so dE/d ln V is 3.22 eV and dE/dP is −327.8 meV per GPa.", "The least direct gap changes by −67 meV when squeezed and by +64 meV when stretched, so its dE/d ln V is 3.26 eV and its dE/dP is −331.3 meV per GPa.", "The remaining notes are on the crystal's structure and ground state.", "Its volume ends 8% smaller than in the measured structure from which it began. The calculation leaves out thermal and zero-point expansion."]}, "run_times": {"this_property": ["r²SCAN+rVV10 relaxation in a fixed cell, 11 runs (36 atoms, 140 k-points): from 24 s (1 step) to 1.8 min (10 steps) on 16 vCPUs, summing to 12 min.", "r²SCAN+rVV10 single point with band energies, 3 runs (36 atoms, 30 k-points): from 13 s (bands at 84 k-points) to 18 s (bands at 78 k-points) on 16 vCPUs (Intel Xeon), summing to 47 s.", "Together these used 3.4 vCPU-hours."]}}